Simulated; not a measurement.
{"formula": "Na3Mg2P5O16", "space_group": "P2/c", "property": "effective masses", "method": {"name": "r²SCAN without spin–orbit coupling or phonons, as the bare bands' conductivity masses, averaged over each edge's carriers at 300 K", "program": "The DFT code and BoltzTraP2 26.3.1", "known_error": "We have no test on bands as narrow as its holes', whose masses depend strongly on the functional, and whose real carriers often hop as small polarons, while in our tests the electrons' masses of 12 semiconductors were 8% off HSE06's."}, "notes": ["A carrier's mass is the harmonic mean over directions.", "The distance to the next band is the least at one k-point, among the states within 0.1 eV of the edge.", "Values are capped at 50 mₑ. A heavier mass is only rough, and the interpolation's noise can make it far too light.", "Coordinates of k are in the reciprocal axes of the conventional cell.", "The remaining notes are on the crystal's structure and ground state.", "The gap in r²SCAN is typically 20 to 30% too narrow, by our tests."], "structure": {"cell": {"a": 5.174, "b": 6.85, "c": 18.6, "beta": 90.11}, "sites": [["Na", "2e", 0, 0.0315, 0.25], ["Na", "4g", 0.248, 0.3543, 0.4677], ["Mg", "4g", 0.2304, 0.1779, 0.9085], ["P", "2f", 0.5, 0.7425, 0.25], ["P", "4g", 0.257, 0.4739, 0.63], ["P", "4g", 0.2735, 0.1214, 0.083], ["O", "4g", 0.016, 0.432, 0.891], ["O", "4g", 0.1004, 0.0254, 0.6197], ["O", "4g", 0.1573, 0.2165, 0.0165], ["O", "4g", 0.2884, 0.2993, 0.1438], ["O", "4g", 0.3059, 0.4022, 0.7103], ["O", "4g", 0.3386, 0.1465, 0.8019], ["O", "4g", 0.4478, 0.064, 0.4268], ["O", "4g", 0.4629, 0.3971, 0.5806]], "relaxed_in": "r²SCAN", "starting_structure": "a measured one from the Crystallography Open Database"}, "values": {"electron_mass_mₑ": 0.56, "electron_masses_by_direction_mₑ": {"along b": 0.55, "at 24° from [101]": 0.57, "at 35° from [10−1]": 0.58}, "electron_density_of_states_mass_mₑ": 0.56, "effective_density_of_conduction_states_at_300_K_per_cm3": 1e+19, "conduction_bottom_at": "Γ", "distance_to_the_next_conduction_band_eV": 0.23, "hole_mass_mₑ": 8.8, "hole_masses_by_direction_mₑ": {"along a": 3.1, "along c": "over 50", "along b": "over 50"}, "hole_density_of_states_mass_mₑ": 11, "effective_density_of_valence_states_at_300_K_per_cm3": 8.6e+20, "valence_top_at": "zone-boundary point k = (0.5, 0.5, 0)", "distance_to_the_next_valence_band_eV": 0.0}, "ground_state": {"method": "r²SCAN", "program": "dft", "energy_above_hull_meV_per_atom": 0, "magnetic_order": "none"}, "notes_on_the_results": {"notes": ["Holes, whose edge lies at the zone-boundary point k = (0.5, 0.5, 0): 3.08 mₑ along a, 83 along c and 310 along b, with a harmonic mean of 8.82. Their density-of-states mass, with all bands and valleys, is 10.6 mₑ. At the edge's own wavevector, the next band lies 0.03 eV lower. Among the states within 0.1 eV of the edge, that vertical distance falls to zero."]}, "run_times": {"this_property": ["r²SCAN single point with band energies, 6 runs (52 atoms, 16 k-points): from 24 s (bands at 30 k-points) to 90 s (bands at 320 k-points) on 16 vCPUs (AMD EPYC), summing to 6.5 min.", "BoltzTraP2, band interpolation and Boltzmann transport (52 atoms, 10 bands, 390 irreducible k-points): 13 s on 4 vCPUs (AMD EPYC).", "Together these used 1.7 vCPU-hours."]}}